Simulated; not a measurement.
{"formula": "PtAuBi4", "space_group": "P2_1/c", "property": "Bader charges", "method": {"name": "r²SCAN+rVV10, with Bader's analysis of the density", "program": "our DFT code", "known_error": "In our tests on over 100 crystals, our DFT code's and VASP's mean charges of an element differed by 0.01 e in the median, and by about 0.3 e at most, in perchlorates, where our DFT code's match a calculation with all the electrons."}, "notes": ["A Bader charge is not an oxidation state: in a salt it's usually smaller, and in an alloy it also counts how the atoms share the space.", "Our own script averages the atoms' charges, and gives any maximum of the density on a bond between two like atoms of a non-metal or metalloid to those atoms.", "Electrons between the atoms, as in an electride, count as an atom's unless the density has a maximum there.", "The values leave out spin–orbit coupling."], "structure": {"cell": {"a": 6.836, "b": 6.841, "c": 6.84, "beta": 90.16}, "sites": [["Pt", "2a", 0, 0, 0], ["Au", "2d", 0.5, 0, 0.5], ["Bi", "4e", 0.1206, 0.1322, 0.6334], ["Bi", "4e", 0.3649, 0.6257, 0.6233]], "relaxed_in": "r²SCAN+rVV10", "starting_structure": "a calculated one from the Alexandria database"}, "values": {"mean_charges_e": {"Pt": -0.86, "Au": -0.69, "Bi": 0.39}, "mean_basin_volumes_Å3": {"Pt": 24.4, "Au": 25.2, "Bi": 27.6}}, "ground_state": {"method": "r²SCAN+rVV10", "program": "our DFT code", "energy_above_hull_meV_per_atom": 8, "magnetic_order": "none"}, "run_times": {"this_property": ["Our DFT code, r²SCAN+rVV10 single point with Bader charges (12 atoms, 250 k-points): 21 s on 16 vCPUs (AMD EPYC)."]}}